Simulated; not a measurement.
{"formula": "CaAuBr4", "space_group": "P2_1/c", "property": "relaxed structure and formation energy", "method": {"name": "r²SCAN+rVV10", "program": "dft", "known_error": "On layered crystals in our tests, it missed measured formation enthalpies by 0.08 eV per atom and volumes by 1.9% on average. Its competing phases and elements may have used any of our builds. Put on one zero, their energies agreed within 0.13 meV per atom in nine of ten, but about one magnetic run in fifty ended in another state."}, "notes": ["A learned potential took the relaxation's first steps, and DFT finished it. No distortion of lower symmetry was looked for, except any that an order of spins or orbitals brings, so the crystal may be unstable against one.", "The values with spin–orbit coupling rest on a further run, with no atom moved and the spins started along c. All the others leave it out.", "The hull is built from a list of measured and predicted phases of these elements, in the same method. Most of those were relaxed by a learned potential and then loosely by DFT, which in a few left the potential's cell as it was.", "In our tests the cohesive energies of 22 transition metals missed by 0.4 eV per atom on average, and a compound carries its elements' errors in proportion.", "A label such as Br1 counts that element's sites, in the structure's order.", "The formation energy is relative to fcc Ca, fcc Au and solid Br₂.", "Our list of phases has no other structure of this formula, so none was compared.", "Its gap is called direct or indirect in the zone of the magnetic cell, which is twice as large as the crystal's primitive cell and folds its bands.", "Without a U, the gap in r²SCAN+rVV10 of a compound with moments on an open d shell can be several times too narrow.", "r²SCAN+rVV10 can choose the wrong magnetic order, or give one to a crystal that really has none."], "structure": {"cell": {"a": 6.823, "b": 4.224, "c": 14.016, "beta": 117.63}, "sites": [["Ca", "2a", 0, 0, 0], ["Au", "2d", 0.5, 0, 0.5], ["Br", "4e", 0.2065, 0.1284, 0.8657], ["Br", "4e", 0.3051, 0.4995, 0.1247]], "relaxed_in": "r²SCAN+rVV10", "before_relaxation": {"source": "a calculated one from the Alexandria database", "space_group": "P2_1/c", "cell": {"a": 6.928, "b": 4.346, "c": 14.954, "beta": 115.46}, "sites": [["Ca", "2a", 0, 0, 0], ["Au", "2d", 0.5, 0, 0.5], ["Br", "4e", 0.2157, 0.1399, 0.8756], ["Br", "4e", 0.2909, 0.501, 0.1146]]}}, "values": {"formation_energy_eV_per_atom": -1.173, "energy_above_hull_meV_per_atom": 53, "cohesive_energy_eV_per_atom": 3.17, "band_gap_eV": 0.53, "gap_is_direct": false, "least_direct_gap_eV": 0.54, "density_g_per_cm3": 5.17, "volume_Å3_per_atom": 29.82, "magnetic_order": "antiferromagnetic", "kind_of_order_is_decided_in_this_method": true, "net_moment_μB_per_formula_unit": 0.0, "formation_energy_with_spin_orbit_eV_per_atom": -1.165, "band_gap_with_spin_orbit_eV": 0.53, "dimensions_of_bonding": 2, "is_polar": false, "nearest_neighbours_Å": {"Au–Br": 2.55, "Ca–Br": 2.88}, "neighbours": {"Ca": "6 Br (2 at 2.88 and 4 at 2.91 Å) [CaBr₆ octahedron, angles 80 to 100°]", "Au": "6 Br (2 at 2.55, 2 at 2.64 and 2 at 3.33 Å) [AuBr₄ square]", "Br1": "2 Au at 2.55 and 3.33 Å and 1 Ca at 2.88 Å", "Br2": "1 Au at 2.64 Å and 2 Ca at 2.91 Å"}, "lowest_mixture_of_other_formulas": [{"formula": "CaBr2", "space_group": "R-3m", "share_of_atoms": 0.5, "formation_energy_eV_per_atom": -2.298, "structure_is_from": "Alexandria"}, {"formula": "AuBr3", "space_group": "P2_1/c", "share_of_atoms": 0.444, "formation_energy_eV_per_atom": -0.172, "structure_is_from": "the Materials Project"}, {"formula": "Au", "share_of_atoms": 0.056}], "energy_above_that_mixture_meV_per_atom": 53}, "notes_on_the_results": {"notes": ["Through its 6 Br, Ca shares edges with 2 Ca and 4 Au. Through its 6 Br, Au shares edges with 4 Ca and 2 Au.", "The strongest bonds, judged by their lengths, form layers, and the shortest contact between those is Br–Br at 3.78 Å.", "The CaBr₂ in the mixture lies 7 meV per atom below a measured form, which is in space group Pnnm (COD 4031227)."]}, "run_times": {"relaxation_and_ground_state": ["The learned potential PET-MAD, first guess at the structure, which DFT may not use (12 atoms): 16 s on 4 vCPUs (AMD EPYC).", "r²SCAN+rVV10 single point, 2 runs (12 atoms): 5 s (60 k-points, light settings) and 10 s (24 k-points, spin-polarised) on 4 vCPUs (AMD EPYC).", "r²SCAN+rVV10 single point, 19 runs (spin-polarised): from 4 s (12 atoms, 64 k-points, light settings) to 39 s (12 atoms, 72 k-points, light settings) on 16 vCPUs, summing to 2.9 min.", "r²SCAN+rVV10 relaxation, 4 runs (spin-polarised): from 8 s (12 atoms, 135 k-points, 2 steps) to 2.8 min (24 atoms, 56 k-points, 5 steps) on 16 vCPUs, summing to 3.7 min.", "r²SCAN+rVV10 single point with band energies, 4 runs (24 atoms, spin-polarised): from 12 s (56 k-points, bands at 8 k-points) to 55 s (56 k-points, bands at 38 k-points) on 16 vCPUs, summing to 2.2 min.", "r²SCAN+rVV10+SOC single point with band energies (24 atoms, 18 k-points, bands at 14 k-points): 31 s on 16 vCPUs (AMD EPYC).", "Together these used 2.5 vCPU-hours."]}}